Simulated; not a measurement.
{"formula": "Zr3SiC", "space_group": "Cmcm", "property": "relaxed structure and formation energy", "method": {"name": "r²SCAN", "program": "dft", "known_error": "On alloys and other crystals with few anions or none in our tests, it missed measured formation enthalpies by 0.05 eV per atom and volumes by 1.5% on average. Its competing phases and elements may have used one too. Put on one zero, their energies agreed within 0.13 meV per atom in nine of ten, but about one magnetic run in fifty ended in another state."}, "notes": ["A learned potential took the relaxation's first steps, and DFT finished it. No distortion of lower symmetry was looked for, except any that an order of spins or orbitals brings, so the crystal may be unstable against one.", "The hull is built from a list of measured and predicted phases of these elements, in the same method. Most of those were relaxed by a learned potential and then loosely by DFT, which in a few left the potential's cell as it was.", "In our tests the cohesive energies of 22 transition metals missed by 0.4 eV per atom on average, and a compound carries its elements' errors in proportion.", "The states at the Fermi level are averaged over about 0.1 eV.", "A label such as Zr1 counts that element's sites, in the structure's order.", "The formation energy is relative to ω-Zr (lower in r²SCAN than its usual form), diamond Si and graphite.", "Our list of phases has no other structure of this formula, so none was compared."], "values": {"formation_energy_eV_per_atom": -0.884, "energy_above_hull_meV_per_atom": 29, "cohesive_energy_eV_per_atom": 6.75, "band_gap_eV": 0.0, "states_at_fermi_level_per_eV_per_atom": 0.52, "unenhanced_sommerfeld_coefficient_mJ_per_K2_per_mol_of_atoms": 1.22, "density_g_per_cm3": 6.04, "volume_Å3_per_atom": 17.26, "magnetic_order": "none", "dimensions_of_bonding": 3, "is_polar": false, "nearest_neighbours_Å": {"Zr–C": 2.3, "Zr–Si": 2.76}, "neighbours": {"Zr1": "2 C at 2.30 Å (147° apart), 2 Si at 2.76 Å and 10 Zr (4 at 3.26, 4 at 3.28 and 2 at 3.49 Å) [1 more Si at 3.47 Å]", "Zr2": "2 C at 2.33 Å (97° apart), 3 Si (2 at 2.82 and 1 at 2.97 Å) and 10 Zr at 3.08 to 3.51 Å", "Si": "8 Zr (2 at 2.76, 4 at 2.82 and 2 at 2.97 Å)", "C": "6 Zr (2 at 2.30 and 4 at 2.33 Å) [CZr₆ octahedron, angles 83 to 97°]"}, "shortest_distances_of_other_pairs_Å": {"Si–Si": 3.49}, "lowest_mixture_of_other_formulas": [{"formula": "Zr6C5", "space_group": "C2/m", "share_of_atoms": 0.44, "formation_energy_eV_per_atom": -0.975, "structure_is_from": "Alexandria"}, {"formula": "Zr2Si", "space_group": "I4/mcm", "share_of_atoms": 0.36, "formation_energy_eV_per_atom": -0.827, "structure_is_from": "the Materials Project"}, {"formula": "Zr3Si2", "space_group": "P4/mbm", "share_of_atoms": 0.2, "formation_energy_eV_per_atom": -0.928, "structure_is_from": "the Materials Project"}], "energy_above_that_mixture_meV_per_atom": 29}, "structure": {"cell": {"a": 3.491, "b": 11.212, "c": 8.821}, "sites": [["Zr", "4c", 0, 0.0583, 0.25], ["Zr", "8f", 0, 0.3689, 0.0512], ["Si", "4c", 0, 0.7489, 0.25], ["C", "4a", 0, 0, 0]], "relaxed_in": "r²SCAN", "before_relaxation": {"source": "a calculated one from the Alexandria database", "space_group": "Cmcm", "cell": {"a": 3.483, "b": 11.268, "c": 8.859}, "sites": [["Zr", "4c", 0, 0.0575, 0.25], ["Zr", "8f", 0, 0.3688, 0.0512], ["Si", "4c", 0, 0.7485, 0.25], ["C", "4a", 0, 0, 0]]}}, "notes_on_the_results": {"notes": ["The relaxed crystal is itself among the listed phases, one from Alexandria.", "No lower state came from starting with parallel or opposed spins."]}, "run_times": {"relaxation_and_ground_state": ["The learned potential PET-MAD, first guess at the structure, which DFT may not use (10 atoms): 13 s on 4 vCPUs (Intel Xeon).", "r²SCAN single point, 8 runs (10 atoms): from 7 s (192 k-points, light settings) to 21 s (192 k-points, spin-polarised, light settings) on 4 vCPUs (AMD EPYC), summing to 1.7 min.", "r²SCAN single point, 3 runs (spin-polarised, light settings): from 7 s (10 atoms, 192 k-points) to 13 s (20 atoms, 96 k-points) on 16 vCPUs (AMD EPYC), summing to 30 s.", "r²SCAN relaxation, 2 runs (10 atoms): 8 s (288 k-points, 5 steps) and 12 s (576 k-points, 4 steps) on 16 vCPUs (AMD EPYC).", "r²SCAN single point with band energies (10 atoms, 288 k-points, bands at 242 k-points): 12 s on 16 vCPUs (AMD EPYC).", "Together these used 24 vCPU-minutes."]}}